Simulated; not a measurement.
{"material": "amorphous Ti₆₂Ba₁₉Si₁₂Bi₇ oxide", "nominal_atomic_percent": {"Ba": 6.85, "Bi": 2.52, "O": 63.96, "Si": 4.32, "Ti": 22.34}, "how_its_cells_were_made": "The learned potential PET-MAD-S 1.6 cooled 6 melts of about 99 atoms (starting temperature 3100 to 3600 K) at 69 to 79 K/ps, with its pressure corrected to DFT's, to 45% of their starting temperature, and then to 300 K in a few ps. VASP, in r²SCAN+rVV10 without spin, then relaxed each glass's atoms and volume at 0 K. Springs kept the hot anions from pairing. So fast a quench leaves more disorder than a real glass has, and the composition may really crystallise or unmix.", "cell": "Number 5 of 6. One cell's values scatter about the glass's.", "atoms_in_the_cell": {"Ba": 7, "Bi": 2, "O": 64, "Si": 5, "Ti": 22}, "structure": {"method": "A learned potential's quench, last relaxed in r²SCAN+rVV10 by our DFT code.", "cubic_cell_side_angstrom": 11.081, "positions_angstrom": {"Ba": [[6.35, 6.79, 6.35], [4.81, 5.08, 9.83], [6.98, 8.58, 10.46], [5.32, 1.53, 1.28], [9.01, 8.09, 4.17], [2.06, 9.23, 4.14], [4.76, 10.63, 8.17]], "Bi": [[9.71, 0.96, 5.06], [8.9, 3.16, 2.25]], "O": [[10.81, 0.21, 0.99], [3.19, 0.51, 10.98], [10.14, 3.43, 0.58], [0.99, 4.32, 10.21], [3.87, 8.07, 0.06], [6.08, 0.02, 3.55], [6.05, 3.92, 2.23], [9.98, 10.51, 3.53], [4.55, 2.32, 3.9], [10.58, 2.2, 3.16], [1.56, 4.01, 3.84], [10.61, 6.69, 5.61], [1.05, 1.62, 10.34], [5.96, 1.15, 6.48], [7.37, 3.44, 11.03], [6.38, 8.55, 4.37], [3.59, 5.88, 6.74], [6.51, 0.93, 10.14], [1.51, 6.52, 4.09], [0.78, 9.95, 10.04], [10.47, 3.88, 5.54], [3.82, 10.85, 5.41], [1.98, 8.49, 6.72], [1.99, 9.64, 1.33], [8.25, 1.11, 1.88], [2.5, 6.29, 9.12], [9.97, 10.02, 8.41], [2.95, 1.54, 8.42], [8.95, 10.28, 6.01], [0.86, 1.45, 5.28], [7.24, 6.06, 9.71], [10.1, 5.42, 3.11], [0.08, 7.64, 8.42], [2.63, 8.99, 9.01], [8.36, 5.68, 1.29], [7.13, 2.93, 4.74], [7.28, 9.93, 8.23], [6.42, 3.14, 8.46], [6.74, 5.65, 3.93], [1.82, 2.47, 1.65], [5.09, 9.29, 2.05], [7.68, 9.45, 2.24], [3.52, 4.81, 1.44], [5.73, 6.85, 1.28], [10.98, 5.22, 7.98], [3.34, 3.08, 10.54], [9.42, 1.4, 9.88], [9.0, 9.9, 0.03], [0.22, 2.6, 7.93], [1.01, 7.26, 11.07], [5.35, 4.06, 6.14], [3.94, 4.9, 4.35], [1.19, 11.06, 7.35], [4.82, 7.9, 8.03], [9.21, 3.81, 9.21], [1.91, 0.5, 2.95], [10.31, 7.91, 1.96], [8.63, 5.3, 6.99], [10.01, 6.09, 10.54], [2.72, 3.3, 6.35], [1.16, 5.38, 1.68], [8.55, 2.36, 7.06], [8.67, 8.03, 7.15], [3.48, 7.3, 2.68]], "Si": [[8.65, 9.65, 7.48], [6.31, 9.54, 3.14], [3.73, 4.48, 5.96], [4.46, 7.86, 1.55], [2.66, 1.71, 9.99]], "Ti": [[2.65, 5.6, 3.03], [6.74, 5.6, 2.17], [0.69, 6.12, 9.48], [9.17, 10.67, 1.87], [2.07, 4.01, 0.72], [5.7, 3.8, 4.09], [9.77, 3.85, 7.21], [6.78, 2.74, 6.7], [5.06, 0.82, 4.87], [1.24, 2.21, 3.54], [1.58, 1.84, 7.06], [2.06, 8.69, 10.85], [3.12, 7.45, 7.78], [9.97, 6.66, 7.25], [8.43, 5.04, 10.47], [0.14, 5.23, 4.46], [10.57, 6.36, 1.33], [1.58, 0.37, 1.15], [0.99, 9.45, 8.1], [10.2, 10.8, 10.18], [7.58, 2.21, 9.66], [10.71, 2.91, 10.03]]}}, "density": {"method": "The volume that VASP's r²SCAN+rVV10 gave after the learned potential's quench.", "known_error": "It was 4% from the measured density (root mean square) in 45 oxide glasses and dense films.", "g_per_cm3": 4.39}, "thermal_conductivity": {"method": "Calculated by the harmonic theory of Allen and Feldman, in r²SCAN+rVV10 without spin, by our plane-wave PAW DFT code. That relaxed the cell's atoms again at its volume, to 0.003 eV/Å, and found its force constants by perturbation theory, at 500 eV and Γ. They were interpolated to 4×4×4 wavevectors, with the long-ranged forces of the Born charges. A mode's diffusivity sums its couplings to the others by the heat flux, and we gave that sum's delta function a Gaussian's standard deviation of 1.1 meV, which is four spacings of the lower half of the modes. The modes have Bose–Einstein statistics, and the structure is frozen at every temperature. Anharmonicity, the long free paths of sound waves, any electrons' heat and a film's interfaces are left out.", "known_error": "It usually reads low, and it failed its check on films. For about 55 bulk oxide glasses at room temperature, it gave a median 0.8 of the measured value, and 0.65 to 1.1 for eight in ten. About a quarter of those were measured as diffusivities, which we multiplied by our own heat capacities. For 19 oxide and nitride films the median was 0.8 too, but that range was 0.5 to 1.6, and it predicted the changes between one laboratory's films no better than assuming none. In–Zn and In–Ga–Zn oxides read 0.45 to 0.75, and no oxide of Hf or Zr could be checked. Other temperatures are nearly unchecked, and the cold values can be much lower still, as Si₃N₄'s was at 100 K.", "at_300_k_w_per_m_k": 0.749, "along_x_y_and_z_at_300_k_w_per_m_k": [0.597, 0.828, 0.822], "by_temperature_w_per_m_k": {"100 K": 0.368, "150 K": 0.511, "200 K": 0.616, "250 K": 0.693, "300 K": 0.749, "400 K": 0.821, "500 K": 0.863, "600 K": 0.888}}, "dielectric_response": {"method": "Perturbation theory in r²SCAN+rVV10 by our DFT code, on a shifted 2×2×2 mesh, with the ions' part from the harmonic modes at Γ. One soft mode can dominate that part in a cell.", "known_error": "These weren't themselves checked against measurements. In 356 oxide cells both constants were a median 2% above those of a method in VASP, whose static constant erred by about 25% against measured oxides. That one was 1.6 to 1.8 times too high for five of nine films with much La or Zr, and only 0.4 to 0.6 of the four highest measured constants, those of Nb₂O₅, SrTa₂O₆, LaLuO₃ and a bismuth borate.", "electronic_dielectric_constant": 4.19, "static_dielectric_constant": 19.1, "mean_born_charges_e": {"Ba": 2.99, "Bi": 4.12, "O": -2.32, "Si": 3.71, "Ti": 4.59}}, "run_times": ["r²SCAN+rVV10 relaxation, perturbation theory with a field and Allen–Feldman sums in our DFT code (100 atoms): 570 s on 16 vCPUs (AMD EPYC)."]}